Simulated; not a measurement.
{"formula": "IrMoSe4", "space_group": "P1", "property": "relaxed structure and formation energy", "method": {"name": "r²SCAN+rVV10", "program": "dft", "known_error": "On layered crystals in our tests, it missed measured formation enthalpies by 0.08 eV per atom and volumes by 1.9% on average. Its competing phases and elements may have used any of our builds. Put on one zero, their energies agreed within 0.13 meV per atom in nine of ten, but about one magnetic run in fifty ended in another state."}, "notes": ["The values with spin–orbit coupling rest on a further run, with no atom moved. All the others leave it out.", "The hull is built from a list of measured and predicted phases of these elements, in the same method. Most of those were relaxed by a learned potential and then loosely by DFT, which in a few left the potential's cell as it was.", "In our tests the cohesive energies of 22 transition metals missed by 0.4 eV per atom on average, and a compound carries its elements' errors in proportion.", "A label such as Ir1 counts that element's sites, in the structure's order.", "The formation energy is relative to fcc Ir, bcc Mo and trigonal Se.", "Our list of phases has no other structure of this formula, so none was compared.", "With spin–orbit coupling a gap in r²SCAN+rVV10 is usually too narrow, so it needn't be nearer the real one than the gap without."], "caution": "Some of these results are doubtful; see the notes after them.", "values": {"formation_energy_eV_per_atom": -0.506, "energy_above_hull_meV_per_atom": 78, "cohesive_energy_eV_per_atom": 4.57, "band_gap_eV": 0.84, "gap_is_direct": false, "least_direct_gap_eV": 0.9, "density_g_per_cm3": 7.79, "volume_Å3_per_atom": 21.47, "magnetic_order": "none", "formation_energy_with_spin_orbit_eV_per_atom": -0.502, "band_gap_with_spin_orbit_eV": 0.73, "least_direct_gap_with_spin_orbit_eV": 0.79, "dimensions_of_bonding": 2, "is_polar": true, "nearest_neighbours_Å": {"Mo–Se": 2.4, "Ir–Se": 2.46}, "neighbours": {"Ir1 and Ir2": "6 Se at 2.46 to 2.57 Å and 2 Mo at 2.85 to 3.05 Å [IrSe₆ octahedron, angles 80 to 108°]", "Mo1 and Mo2": "6 Se at 2.40 to 2.67 Å, 2 Ir at 2.85 to 3.05 Å and 1 Mo at 3.09 Å [MoSe₆ octahedron, uneven bonds, angles 75 to 111°]", "Se1, Se2, Se7 and Se8": "1 Mo at 2.40 to 2.67 Å and 2 Ir at 2.46 to 2.54 Å", "Se3, Se4, Se5 and Se6": "1 Ir at 2.46 to 2.57 Å and 2 Mo at 2.49 to 2.66 Å"}, "shortest_distances_of_other_pairs_Å": {"Ir–Ir": 3.48}, "lowest_mixture_of_other_formulas": [{"formula": "IrSe2", "space_group": "Pnma", "share_of_atoms": 0.5, "formation_energy_eV_per_atom": -0.414, "structure_is_from": "the Materials Project"}, {"formula": "MoSe2", "space_group": "R3m", "share_of_atoms": 0.5, "formation_energy_eV_per_atom": -0.754, "structure_is_from": "the Materials Project"}], "energy_above_that_mixture_meV_per_atom": 78}, "structure": {"cell": {"a": 5.898, "b": 6.656, "c": 6.965, "alpha": 74.71, "beta": 90, "gamma": 78.08}, "sites": [["Ir", "1a", 0, 0, 0], ["Ir", "1a", 0.0066, 0.9963, 0.5011], ["Mo", "1a", 0.4076, 0.9903, 0.7809], ["Mo", "1a", 0.4076, 0.9905, 0.2242], ["Se", "1a", 0.0617, 0.2664, 0.1824], ["Se", "1a", 0.0633, 0.2671, 0.6833], ["Se", "1a", 0.3468, 0.7027, 0.0755], ["Se", "1a", 0.3778, 0.7341, 0.567], ["Se", "1a", 0.5797, 0.1956, 0.4508], ["Se", "1a", 0.5926, 0.2189, 0.9447], ["Se", "1a", 0.8522, 0.7904, 0.3016], ["Se", "1a", 0.8526, 0.79, 0.8043]], "relaxed_in": "r²SCAN+rVV10", "before_relaxation": {"source": "a calculated one from the Alexandria database", "space_group": "Cm", "cell": {"a": 13.671, "b": 3.513, "c": 5.962, "beta": 101.22}, "sites": [["Ir", "2a", 0, 0, 0], ["Mo", "2a", 0.4963, 0, 0.597], ["Se", "2a", 0.0972, 0, 0.4112], ["Se", "2a", 0.4031, 0, 0.1584], ["Se", "2a", 0.6272, 0, 0.9364], ["Se", "2a", 0.8667, 0, 0.6479]]}}, "notes_on_the_results": {"notes": ["A learned potential took the first steps in at least one of the crystal's relaxations, and DFT finished the one that gave this structure. No distortion of lower symmetry was looked for, except any that an order of spins or orbitals brings, so the crystal may be unstable against one.", "The crystal's relaxation began in space group Cm with 6 atoms in the primitive cell, and didn't keep that symmetry.", "Through its 6 Se, each Ir shares edges with 2 Ir and 4 Mo. Through its 6 Se, each Mo shares edges with 4 Ir and 2 Mo.", "The strongest bonds, judged by their lengths, form layers, and the shortest contact between those is Se–Se at 3.56 Å.", "No moments survive from a start with parallel spins.", "The band gap is indirect, from a point near k = (0.19, 0.19, 0) to a point near k = (0.03, −0.23, 0.22). The least direct gap lies at a point near k = (0.19, 0.22, −0.02). Here k is in the reciprocal axes of the conventional cell.", "At its size, the gap in r²SCAN+rVV10 is typically 20 to 40% too narrow, by our tests, and can be under half the real one."]}, "run_times": {"relaxation_and_ground_state": ["The learned potential PET-MAD, first guess at the structure, which DFT may not use (6 atoms): 10 s on 4 vCPUs (AMD EPYC).", "r²SCAN+rVV10 single point, 12 runs: from 7 s (6 atoms, 120 k-points, spin-polarised, light settings) to 24 s (6 atoms, 80 k-points, spin-polarised) on 4 vCPUs, summing to 2.8 min.", "r²SCAN+rVV10 single point, 14 runs (spin-polarised): from 9 s (12 atoms, 60 k-points, light settings) to 37 s (24 atoms, 36 k-points, light settings) on 16 vCPUs, summing to 4.4 min.", "r²SCAN+rVV10 relaxation, 10 runs: from 15 s (6 atoms, 162 k-points, 9 steps) to 2.5 min (24 atoms, 45 k-points, spin-polarised, 12 steps) on 16 vCPUs, summing to 9.2 min.", "r²SCAN+rVV10 relaxation (24 atoms, 80 k-points, 2 steps): 90 s on 16 vCPUs (Intel Xeon).", "r²SCAN+rVV10 relaxation, 2 runs (12 atoms): 2.8 min (160 k-points, 2 steps) and 6.6 min (80 k-points, 4 steps) on 4 vCPUs (Intel Xeon).", "r²SCAN+rVV10 single point, 3 runs (12 atoms): from 47 s (60 k-points) to 75 s (36 k-points, spin-polarised) on 4 vCPUs (Intel Xeon), summing to 3.1 min.", "r²SCAN+rVV10 single point with band energies, 4 runs (12 atoms, 96 k-points): from 62 s (bands at 15 k-points) to 2.4 min (bands at 294 k-points) on 4 vCPUs (Intel Xeon), summing to 6.1 min.", "r²SCAN+rVV10+SOC single point with band energies (12 atoms, 60 k-points, bands at 15 k-points): 7.5 min on 4 vCPUs (Intel Xeon).", "r²SCAN+rVV10+SOC single point with band energies (12 atoms, 60 k-points, with a search for the band edges over many further k-points): 1.9 min on 16 vCPUs (Intel Xeon).", "Together these used 6.4 vCPU-hours."]}}